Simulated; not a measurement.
{"series": "on bare Mo(110): MCl₄ dissociates at its bond to Cl", "what_changes": "the central atom M", "about": "These values are gathered from the members' own records, and the series may have further members that aren't given here. A pair of members is compared in the methods that have both. The methods disagree on it if two put it in opposite orders, each by more than any stated margin, and it's otherwise too close to tell if one is within that margin. Signs are counted likewise. A percentage is null where the mean size is within the margin. Agreement between methods doesn't show that they're right.", "quantities": [{"quantity": "the barrier from the lowest earlier minimum on the surface to the saddle, in eV", "methods_and_checks": ["Plane-wave PAW DFT on slabs in the DFT code, with no zero-point terms. A learned potential proposed the structures, r²SCAN+rVV10 converged them, and any other method is a single point on those. This sort of step missed our check against measurements. Against 10 barriers from the gas to the dissociation of H₂, CH₄ and NH₃ on elemental metals, derived from experiments, r²SCAN+rVV10 was off by 0.34 eV on average (55% of their mean size), and too low in 9. Of 24 differences over 0.3 eV between those cases, r²SCAN+rVV10 had the right sign in 24, and was off by 0.26 eV (35%) on average. Most of the references are for a rigid face, where ours relaxes. That of H₂ on Ru is on the way in from the gas, where ours is a later saddle. No precursor was checked. RPBE has no dispersion term, so can put a state that dispersion binds, as it does a large adsorbed molecule, far too high. The methods' agreement is therefore also counted without it."], "members": [{"member": "Hf", "r²SCAN+rVV10": 0.04, "rev-vdW-DF2": 0.03, "RPBE": 0.07}, {"member": "Si", "note": "Its own record lists a doubt.", "r²SCAN+rVV10": 0.06, "rev-vdW-DF2": 0.05, "RPBE": 0.12}, {"member": "Ti", "note": "A path with no barrier was found. "}], "agreement": {"margin": 0.03, "all methods but RPBE": {"on_each_member's_sign": {"agree": 1, "disagree": 0, "too_close_to_tell": 1}, "on_each_pair's_order": {"agree": 0, "disagree": 0, "too_close_to_tell": 1}}, "all methods": {"on_each_member's_sign": {"agree": 1, "disagree": 0, "too_close_to_tell": 1}, "on_each_pair's_order": {"agree": 0, "disagree": 0, "too_close_to_tell": 1}}, "rev-vdW-DF2 against r²SCAN+rVV10": {"on_each_member's_sign": {"agree": 1, "disagree": 0, "too_close_to_tell": 1}, "on_each_pair's_order": {"agree": 0, "disagree": 0, "too_close_to_tell": 1}, "mean_difference": -0.01, "mean_absolute_difference_as_percent_of_the_mean_size": 20.0, "mean_absolute_difference_in_changes_between_members_as_percent_of_their_mean_size": null}, "RPBE against r²SCAN+rVV10": {"on_each_member's_sign": {"agree": 2, "disagree": 0}, "on_each_pair's_order": {"agree": 0, "disagree": 0, "too_close_to_tell": 1}, "mean_difference": 0.045, "mean_absolute_difference_as_percent_of_the_mean_size": 90.0, "mean_absolute_difference_in_changes_between_members_as_percent_of_their_mean_size": null}}}, {"quantity": "the largest rise on the whole way from the reactants to the products, any desorption included, in eV", "methods_and_checks": ["Plane-wave PAW DFT on slabs in the DFT code, with no zero-point terms. A learned potential proposed the structures, r²SCAN+rVV10 converged them, and any other method is a single point on those. This sort of step missed our check against measurements. Against 10 barriers from the gas to the dissociation of H₂, CH₄ and NH₃ on elemental metals, derived from experiments, r²SCAN+rVV10 was off by 0.34 eV on average (55% of their mean size), and too low in 9. Of 24 differences over 0.3 eV between those cases, r²SCAN+rVV10 had the right sign in 24, and was off by 0.26 eV (35%) on average. Most of the references are for a rigid face, where ours relaxes. That of H₂ on Ru is on the way in from the gas, where ours is a later saddle. No precursor was checked. RPBE has no dispersion term, so can put a state that dispersion binds, as it does a large adsorbed molecule, far too high. The methods' agreement is therefore also counted without it."], "members": [{"member": "Hf", "r²SCAN+rVV10": 0.04, "rev-vdW-DF2": 0.03, "RPBE": 0.07}, {"member": "Si", "note": "Its own record lists a doubt.", "r²SCAN+rVV10": 0.06, "rev-vdW-DF2": 0.05, "RPBE": 0.66}, {"member": "Ti", "note": "A path with no barrier was found. The rise from the adsorbed complex is unknown."}], "agreement": {"margin": 0.03, "all methods but RPBE": {"on_each_member's_sign": {"agree": 1, "disagree": 0, "too_close_to_tell": 1}, "on_each_pair's_order": {"agree": 0, "disagree": 0, "too_close_to_tell": 1}}, "all methods": {"on_each_member's_sign": {"agree": 1, "disagree": 0, "too_close_to_tell": 1}, "on_each_pair's_order": {"agree": 0, "disagree": 0, "too_close_to_tell": 1}}, "rev-vdW-DF2 against r²SCAN+rVV10": {"on_each_member's_sign": {"agree": 1, "disagree": 0, "too_close_to_tell": 1}, "on_each_pair's_order": {"agree": 0, "disagree": 0, "too_close_to_tell": 1}, "mean_difference": -0.01, "mean_absolute_difference_as_percent_of_the_mean_size": 20.0, "mean_absolute_difference_in_changes_between_members_as_percent_of_their_mean_size": null}, "RPBE against r²SCAN+rVV10": {"on_each_member's_sign": {"agree": 2, "disagree": 0}, "on_each_pair's_order": {"agree": 0, "disagree": 0, "too_close_to_tell": 1}, "mean_difference": 0.315, "mean_absolute_difference_as_percent_of_the_mean_size": 630.0, "mean_absolute_difference_in_changes_between_members_as_percent_of_their_mean_size": null}}}, {"quantity": "the saddle's energy from the gas, in eV", "methods_and_checks": ["Plane-wave PAW DFT on slabs in the DFT code, with no zero-point terms. A learned potential proposed the structures, r²SCAN+rVV10 converged them, and any other method is a single point on those. This sort of step missed our check against measurements. Against 10 barriers from the gas to the dissociation of H₂, CH₄ and NH₃ on elemental metals, derived from experiments, r²SCAN+rVV10 was off by 0.34 eV on average (55% of their mean size), and too low in 9. Of 24 differences over 0.3 eV between those cases, r²SCAN+rVV10 had the right sign in 24, and was off by 0.26 eV (35%) on average. Most of the references are for a rigid face, where ours relaxes. That of H₂ on Ru is on the way in from the gas, where ours is a later saddle. No precursor was checked. RPBE has no dispersion term, so can put a state that dispersion binds, as it does a large adsorbed molecule, far too high. The methods' agreement is therefore also counted without it."], "members": [{"member": "Hf", "r²SCAN+rVV10": -3.18, "rev-vdW-DF2": -2.84, "RPBE": -0.92}, {"member": "Si", "note": "Its own record lists a doubt.", "r²SCAN+rVV10": -0.71, "rev-vdW-DF2": -0.6, "RPBE": 0.66}, {"member": "Ti", "note": "A path with no barrier was found. "}], "agreement": {"margin": 0.03, "all methods but RPBE": {"on_each_member's_sign": {"agree": 2, "disagree": 0}, "on_each_pair's_order": {"agree": 1, "disagree": 0}}, "all methods": {"on_each_member's_sign": {"agree": 1, "disagree": 1}, "on_each_pair's_order": {"agree": 1, "disagree": 0}}, "rev-vdW-DF2 against r²SCAN+rVV10": {"on_each_member's_sign": {"agree": 2, "disagree": 0}, "on_each_pair's_order": {"agree": 1, "disagree": 0}, "mean_difference": 0.225, "mean_absolute_difference_as_percent_of_the_mean_size": 11.6, "mean_absolute_difference_in_changes_between_members_as_percent_of_their_mean_size": 9.3}, "RPBE against r²SCAN+rVV10": {"on_each_member's_sign": {"agree": 1, "disagree": 1}, "on_each_pair's_order": {"agree": 1, "disagree": 0}, "mean_difference": 1.82, "mean_absolute_difference_as_percent_of_the_mean_size": 93.3, "mean_absolute_difference_in_changes_between_members_as_percent_of_their_mean_size": 36.0}}}, {"quantity": "the adsorption energy, in eV", "methods_and_checks": ["Plane-wave PAW DFT on slabs in the DFT code, with no zero-point terms. A learned potential proposed the structures, r²SCAN+rVV10 converged them, and any other method is a single point on those. This sort of step missed our check against measurements. Against 10 barriers from the gas to the dissociation of H₂, CH₄ and NH₃ on elemental metals, derived from experiments, r²SCAN+rVV10 was off by 0.34 eV on average (55% of their mean size), and too low in 9. Of 24 differences over 0.3 eV between those cases, r²SCAN+rVV10 had the right sign in 24, and was off by 0.26 eV (35%) on average. Most of the references are for a rigid face, where ours relaxes. That of H₂ on Ru is on the way in from the gas, where ours is a later saddle. No precursor was checked. RPBE has no dispersion term, so can put a state that dispersion binds, as it does a large adsorbed molecule, far too high. The methods' agreement is therefore also counted without it."], "members": [{"member": "Hf", "r²SCAN+rVV10": -3.23, "rev-vdW-DF2": -2.88, "RPBE": -0.99}, {"member": "Si", "note": "Its own record lists a doubt.", "r²SCAN+rVV10": -0.77, "rev-vdW-DF2": -0.65, "RPBE": 0.54}, {"member": "Ti", "note": "Its own record lists a doubt.", "r²SCAN+rVV10": -3.96, "rev-vdW-DF2": -3.57, "RPBE": -1.68}], "agreement": {"margin": 0.03, "all methods but RPBE": {"on_each_member's_sign": {"agree": 3, "disagree": 0}, "on_each_pair's_order": {"agree": 3, "disagree": 0}}, "all methods": {"on_each_member's_sign": {"agree": 2, "disagree": 1}, "on_each_pair's_order": {"agree": 3, "disagree": 0}}, "rev-vdW-DF2 against r²SCAN+rVV10": {"on_each_member's_sign": {"agree": 3, "disagree": 0}, "on_each_pair's_order": {"agree": 3, "disagree": 0}, "mean_difference": 0.287, "mean_absolute_difference_as_percent_of_the_mean_size": 10.8, "mean_absolute_difference_in_changes_between_members_as_percent_of_their_mean_size": 8.5}, "RPBE against r²SCAN+rVV10": {"on_each_member's_sign": {"agree": 2, "disagree": 1}, "on_each_pair's_order": {"agree": 3, "disagree": 0}, "mean_difference": 1.94, "mean_absolute_difference_as_percent_of_the_mean_size": 73.2, "mean_absolute_difference_in_changes_between_members_as_percent_of_their_mean_size": 30.4}}}, {"quantity": "the reaction energy, in eV", "methods_and_checks": ["Plane-wave PAW DFT on slabs in the DFT code, with no zero-point terms. A learned potential proposed the structures, r²SCAN+rVV10 converged them, and any other method is a single point on those. This sort of step missed our check against measurements. Against 10 barriers from the gas to the dissociation of H₂, CH₄ and NH₃ on elemental metals, derived from experiments, r²SCAN+rVV10 was off by 0.34 eV on average (55% of their mean size), and too low in 9. Of 24 differences over 0.3 eV between those cases, r²SCAN+rVV10 had the right sign in 24, and was off by 0.26 eV (35%) on average. Most of the references are for a rigid face, where ours relaxes. That of H₂ on Ru is on the way in from the gas, where ours is a later saddle. No precursor was checked. RPBE has no dispersion term, so can put a state that dispersion binds, as it does a large adsorbed molecule, far too high. The methods' agreement is therefore also counted without it."], "members": [{"member": "Hf", "r²SCAN+rVV10": -3.23, "rev-vdW-DF2": -2.9, "RPBE": -1.31}, {"member": "Si", "note": "Its own record lists a doubt.", "r²SCAN+rVV10": -3.75, "rev-vdW-DF2": -3.54, "RPBE": -2.01}, {"member": "Ti", "note": "Its own record lists a doubt.", "r²SCAN+rVV10": -3.95, "rev-vdW-DF2": -3.55, "RPBE": -1.69}], "agreement": {"margin": 0.03, "all methods but RPBE": {"on_each_member's_sign": {"agree": 3, "disagree": 0}, "on_each_pair's_order": {"agree": 2, "disagree": 0, "too_close_to_tell": 1}}, "all methods": {"on_each_member's_sign": {"agree": 3, "disagree": 0}, "on_each_pair's_order": {"agree": 2, "disagree": 1}}, "rev-vdW-DF2 against r²SCAN+rVV10": {"on_each_member's_sign": {"agree": 3, "disagree": 0}, "on_each_pair's_order": {"agree": 2, "disagree": 0, "too_close_to_tell": 1}, "mean_difference": 0.313, "mean_absolute_difference_as_percent_of_the_mean_size": 8.6, "mean_absolute_difference_in_changes_between_members_as_percent_of_their_mean_size": 26.4}, "RPBE against r²SCAN+rVV10": {"on_each_member's_sign": {"agree": 3, "disagree": 0}, "on_each_pair's_order": {"agree": 2, "disagree": 1}, "mean_difference": 1.97, "mean_absolute_difference_as_percent_of_the_mean_size": 54.2, "mean_absolute_difference_in_changes_between_members_as_percent_of_their_mean_size": 72.2}}}]}